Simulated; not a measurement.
{"formula": "La3CuAg2In3", "space_group": "P-62m", "property": "orbital make-up of the electronic states", "method": {"name": "r²SCAN, with Löwdin's projections of the states", "program": "our DFT code", "known_error": "In our tests on 61 crystals, our DFT code and VASP agreed within 0.05 eV on a centre and 1 point on a share nine times in ten, but another choice of orbitals often changes a share by 10 to 60% of itself, and typically moves a centre by 0.1 eV, or by 0.3 for an early metal's d and 0.7 for a metal's p."}, "notes": ["Our DFT code projects the states on free atoms' orbitals, made orthogonal by Löwdin's method, and our own script averages over energy, so counts and shares are approximate.", "A shell's centre is the mean energy of the middle 80% of its filled states, over all its element's atoms, and its marks are the means around their 10% and 90% points. Its count includes its share of the bonds, so a formally empty shell has one too.", "Energies are from the Fermi level, and states are counted down to −12 eV, or −17 for La 5d, In 5s and In 5p. A shell may have gaps between its marks, so its centre is a mean and needn't be a level. Weight in a distant band can pull a mark far out, and the centre too.", "Densities of states are of both spins, and are converged to about 5%, except beside narrow peaks and in dips. Those at the Fermi level are averaged over about 0.1 eV, so beside a steep edge they take in its tail.", "The rest of the states lies in shells that aren't named, such as most elements' outer s, or in no orbital, as between the atoms. Most metals' empty p shells aren't projected on, so their neighbours' counts and shares take in part of that weight.", "The d shell of La is wide enough to take in part of the neighbours' states, so its weight in the filled states and at the Fermi level can be too high.", "The f shell of La is empty in the free atom, so its count is mixed in from other states, and its weight in the filled states and at the Fermi level depends much on the projection.", "These states are calculated without spin–orbit coupling, which would split In 5p."], "values": {"filled_shells": {"La 5d": {"electrons_per_atom": 2.2, "centre_eV": -2.04, "lower_mark_eV": -5.6, "upper_mark_eV": -0.3}, "La 4f": {"electrons_per_atom": 0.2, "centre_eV": -1.5, "lower_mark_eV": -5.1, "upper_mark_eV": -0.2}, "Cu 3d": {"electrons_per_atom": 9.7, "centre_eV": -3.11, "lower_mark_eV": -3.5, "upper_mark_eV": -2.6}, "Ag 4d": {"electrons_per_atom": 9.7, "centre_eV": -5.43, "lower_mark_eV": -5.8, "upper_mark_eV": -5.0}, "In 5s": {"electrons_per_atom": 1.2, "centre_eV": -5.56, "lower_mark_eV": -7.7, "upper_mark_eV": -2.3}, "In 5p": {"electrons_per_atom": 2.3, "centre_eV": -2.13, "lower_mark_eV": -5.5, "upper_mark_eV": -0.4}}, "states_at_the_fermi_level_per_eV_per_atom": 0.62, "mean_states_per_eV_per_atom_in_ranges_from_the_fermi_level": {"−1.5 to 0 eV": 0.62, "−0.3 to 0 eV": 0.53, "0 to 0.3 eV": 0.64, "0 to 1.5 eV": 0.7}, "shares_at_the_fermi_level_percent": {"La 5d": 52, "In 5p": 25, "La 4f": 4, "Ag 4d": 2, "In 5s": 2, "Cu 3d": 1, "the rest": 14}, "states_at_the_fermi_level_per_eV_per_atom_of_its_element": {"La 5d": 0.96, "La 4f": 0.08, "Cu 3d": 0.053, "Ag 4d": 0.052, "In 5s": 0.028, "In 5p": 0.47}}, "structure": {"cell": {"a": 7.774, "c": 4.326}, "sites": [["La", "3f", 0.4074, 0, 0], ["Cu", "1a", 0, 0, 0], ["Ag", "2d", "1/3", "2/3", 0.5], ["In", "3g", 0.7653, 0, 0.5]], "relaxed_in": "r²SCAN", "starting_structure": "a calculated one from the Open Quantum Materials Database"}, "ground_state": {"method": "r²SCAN", "program": "our DFT code", "energy_above_hull_meV_per_atom": 15, "magnetic_order": "none"}, "notes_on_the_results": {"notes": ["Within 1.5 eV of the Fermi level the density of states, per eV and atom and averaged over about 0.1 eV, is highest (1.12) at the upper end of that range. Within 1.5 eV of the Fermi level it is lowest (0.51) at −0.20 eV."]}, "run_times": {"this_property": ["Our DFT code, r²SCAN single point with density of states, 2 runs (9 atoms, 1,500-point k-mesh for the density of states, spin-polarised): 82 s (832 k-points) and 84 s (288 k-points) on 16 vCPUs (AMD EPYC)."]}}